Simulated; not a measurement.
{"step": "CuI* + H* → Cu* + HI*", "covered_by": "H*, 28 in the cell, or 19.2 a nm²", "face": "θ-CuAl₂(001)", "about": "Part of a network of reactions for the thermal atomic layer deposition of CuAl2 on itself. The slab was cut from the crystal at rev-vdW-DF2's lattice (a = 6.044, c = 4.870 Å), and is 7.1 Å thick, with its lowest 55% of atoms held and Al outermost. In rev-vdW-DF2 it had the lowest surface energy of 29 endings of 9 low-index faces that aren't polar, each in its smallest cell, at chemical potentials midway between those of the film's equilibria with its two neighbouring solids. In rev-vdW-DF2's tests of this slab with Cl, CO and an adatom, a finer k-mesh than the energies' moved an energy of adsorption by up to 0.07 eV (5.8%), a wider cell (where the site was the same) by 0.02 eV (1.8%), and more held layers by 0.10 eV (8.0%), where the percentages are of those energies' mean size. The film is taken to be this form of the crystal, though it may grow in another, or be amorphous.", "method": "Plane-wave PAW DFT in our DFT code. rev-vdW-DF2 made the structures and vibrations, from starts that learned potentials proposed, and r²SCAN+rVV10, optB88-vdW and RPBE are single points on those structures. optB88-vdW is close kin to rev-vdW-DF2, so their agreement shows little. RPBE has no dispersion, so it binds large fragments too weakly, to the slab and to each other. A star marks what is adsorbed. Energies are electronic, with no zero-point energy unless they say so. PET-MAD ran with D3 dispersion. The slab is Al64Cu24, with its lowest 48 atoms held, in a cell of 1.46 nm² by 25 Å, with a dipole correction. Its k-mesh is 3×3 for structures and 3×3 for energies, which are extrapolated from a Gaussian smearing of 0.2 eV. Each energy had a search for lower electronic states. rev-vdW-DF2's also tested for a magnet, and the other methods have spin only where it found one. In a bond or a structure the slab's atoms are marked (s) and the layer's (l), and z is from the slab's highest atom under the layer alone. Atoms count as bonded within 1.22 times the sum of their covalent radii plus 0.1 Å, and hollows of different stacking aren't told apart. Wavenumbers are with the slab held still, so by the reduced mass the stretch of a bond to one of its atoms is too low, by up to about half where that atom is much the lighter. The layer is held still too, so the stretch of a heavy atom's bond to one of its light atoms can be several times too low. The layer's copies are spectators, and whatever the equation names is added to them. Every structure has that same count, which stay whole on the slab but are arranged anew, and its energy is taken against the layer alone, as its own search arranged it, which needn't be the lowest way. What is added can squeeze the spectators into the rest of a small cell, which can cost more than on a wide face at this coverage. Only a metal atom that is added, bare or in a complex, may bond to spectators, and not if one of its ligands is their like. Any other bond to one counts as another species, and so as another step. Whether such a layer would form, or last at a process's temperature, isn't tested here. Each reactant and product is at its lowest found, in a cell of its own with the whole layer. But CuI* was sought by landing the free molecule, so a lower form may lie behind a barrier. A path may pass through such a form, and the values still count from the given one.", "the_layer_alone_in_rev-vdW-DF2": {"copies_by_their_bonds": {"H to 1 Al": 16, "H to 2 Al": 12}, "copies_under_a_slab_atom": 4}, "search": "The learned potential PET-MAD began 36 scans and 80 guesses with the bonds half made, tried tops in 32 further arrangements of the spectators, and refined the lowest. DFT tried 1 of its lowest paths, and a lower one may exist. Moves between sites, of the spectators too, are taken to be faster than the step.", "known_errors": ["Against 15 barriers of small molecules on Ru, Rh, Ir and NiAl, derived from measurements (three are those of functionals that match molecular beams, one of them RPBE), the mean absolute error was 0.41 eV (46% of the mean size) in rev-vdW-DF2, 0.50 (55%) in r²SCAN+rVV10, 0.35 (39%) in optB88-vdW and 0.16 (18%) in RPBE. On average rev-vdW-DF2 put the 7 from the gas 0.56 eV (77%) too low, the 5 splittings on the surface 0.29 eV (31%) too low and the 3 recombinations 0.28 eV (22%) too high. In rev-vdW-DF2, 29 differences between them of over 0.2 eV (0.87 on average) were 58% off, and 86% had the right sign. So rev-vdW-DF2 missed our pass mark (0.2 eV and 25%, with differences under 50% off and 85% right in sign). RPBE met it. Trends between faces are barely tested. No measured case had a halogen, a precursor or a large ligand, or was on Mo or a silicide.", "In all 26 whole reactions that were checked against tabulated enthalpies (of metal halides, carbonyls and RuO₄), all four methods put the way from the gaseous precursor to the film too far uphill, by a mean 1.6 to 1.9 eV a molecule (47% to 57% of the mean size). Their spread doesn't show this error, and how it's shared among the steps is unknown.", "That check is of clean faces. Among spectators only two values were checked, water's binding among O on Ru and CO's barrier to burning among O on Rh (with 0.44 of a layer, against the measured 0.5), and the mean absolute error was 0.18 eV (20% of the mean size) in rev-vdW-DF2, 0.33 (37%) in r²SCAN+rVV10, 0.18 (21%) in optB88-vdW and 0.27 (30%) in RPBE. These are too few for a pass.", "A lower arrangement may exist. A fragment that is no step's reactant has seldom had such a start.", "Of 161 random states and tops on covered faces, a search twice as long from another seed found one lower by over 0.1 eV for 29 (18%), by 1.12 eV at most, and only a higher one for 25. It found one for 1 of the 2 that had none.", "In 14 random cases with no spin in the narrower cells, VASP's r²SCAN+rVV10 gave the saddles' heights over their two ends within 0.008 eV of this program's on average (1.0% of their mean size), and 0.04 eV at worst."], "outcome": "On the lowest proposed path DFT couldn't converge this step's saddle, so the barrier is only an estimate, which may be too high or too low. The top is no stationary point: DFT relaxed it with its reacting coordinates held where PET-MAD's path was highest, and with springs on any other bond within the adsorbate that was about to part. Its distances from the slab were held too, as a first relaxation slid away from that point or was otherwise unsound. ", "reaction_energy_eV": {"covered": {"rev-vdW-DF2": 1.38, "r²SCAN+rVV10": 1.41, "optB88-vdW": 1.48, "RPBE": 0.95, "range": "0.53 eV, 41% of their mean size (0.10 eV without RPBE)", "signs": "agree"}, "clean": {"rev-vdW-DF2": 1.69, "r²SCAN+rVV10": 1.66, "optB88-vdW": 1.74, "RPBE": 1.73}}, "in_rev-vdW-DF2": {"apart": {"CuI*": "Cu to 4 Al and 1 Cu; I to 1 Al; Cu to a spectator's H (×3)", "H*": "H to 2 Al", "Cu*": "Cu to 4 Al and 1 Cu; Cu to a spectator's H (×3)", "HI*": "it lies clear of the slab"}, "at_the_top": {"bonds_to_the_slab_Å": {"Cu1–Al(s)": [2.45, 2.45, 2.51, 2.52], "Cu1–Cu(s)": [2.58]}, "own_bonds_Å": {"I2–H3": 1.75}, "bader_charge_e": -0.6, "bader_charges_e": {"Cu1": -0.55, "I2": -0.12, "H3": 0.07}, "work_function_eV": {"the_layer_alone": 5.97, "with_it": 5.41}, "wavenumbers_cm-1": "19i 29 45 142 193 195 557 598 1214", "to_the_nearest_spectators_Å": ["Cu1–H(l) 1.68", "Cu1–H(l) 1.68", "H3–H(l) 1.26"]}}, "notes": ["The clean face's top is no saddle."], "doubts": ["Some of these results are doubtful; see the notes after them."], "notes_on_the_results": {"doubts": ["Cu* on the clean face moves distant atoms of the slab by up to 0.63 Å, so its energy may include a change of the face itself.", "HI*, with the layer, moves an atom of the slab by about 1.1 Å, so it doesn't simply lie on the face as that was cut.", "In rev-vdW-DF2 1 of 5 starts of HI* on the clean face didn't stay as they were. The lowest of those became H* + I*, 1.44 eV below the given state, which may be short-lived."]}, "run_times": ["a search for a fragment's layers with the learned potential PET-MAD (123 atoms): 1,637 s on 16 vCPUs (AMD EPYC).", "anneals by molecular dynamics, and relaxations with a learned potential, and not DFT (116 atoms): 111 s on one shared H100.", "relaxations with a learned potential, and not DFT (116 atoms): 1 s on one shared H100.", "rev-vdW-DF2 relaxation of a slab in our DFT code, 5 runs (116 atoms): 55 to 245 s each on 16 vCPUs (AMD EPYC, Intel Xeon).", "rev-vdW-DF2 single point on a slab in our DFT code, with a search for lower electronic states, 4 runs (116 to 119 atoms): 70 to 991 s each on 16 vCPUs (AMD EPYC, Intel Xeon).", "a search for a fragment's poses with the learned potential PET-MAD (90 atoms): 258 s on 16 vCPUs (AMD EPYC).", "a search for a step's saddles with the learned potential PET-MAD, 2 runs (91 to 119 atoms): 2,320 to 3,815 s each on 16 vCPUs (AMD EPYC).", "a search for a fragment's poses among spectators with the learned potential PET-MAD (118 atoms): 1,532 s on 16 vCPUs (Intel Xeon).", "rev-vdW-DF2 search for a saddle and its ends in our DFT code, with the learned potential PET-MAD choosing the steps (119 atoms): 2,019 s on 32 vCPUs (AMD EPYC).", "r²SCAN+rVV10 single point on a slab in our DFT code, with a search for lower electronic states, 2 runs (116 to 119 atoms): 137 to 420 s each on 16 vCPUs (AMD EPYC, Intel Xeon).", "optB88-vdW single point on a slab in our DFT code, with a search for lower electronic states, 2 runs (116 to 119 atoms): 110 to 141 s each on 16 vCPUs (Intel Xeon).", "RPBE single point on a slab in our DFT code, with a search for lower electronic states, 2 runs (116 to 119 atoms): 79 to 107 s each on 16 vCPUs (Intel Xeon).", "rev-vdW-DF2 relaxation of a held top in our DFT code, with the learned potential PET-MAD choosing the steps (119 atoms): 246 s on 16 vCPUs (AMD EPYC).", "rev-vdW-DF2 force constants of an adsorbate by finite differences in our DFT code (119 atoms): 733 s on 16 vCPUs (Intel Xeon)."]}